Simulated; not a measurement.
{"subject": "InAlP₂ with Mg on 6.25% of the Al sites (6.8×10²⁰ cm⁻³)", "series": ["Dopants on 6.25% of the Al sites of InAlP₂ (6.8×10²⁰ cm⁻³)", "Mg on Al in InAlP₂"], "host": {"name": "InAlP₂", "space_group": "P-4m2", "conventional_vectors_ang": {"a": [0.0, -4.016, 0.0], "b": [4.016, 0.0, 0.0], "c": [0.0, 0.0, 5.694]}, "about": "Its lattice was relaxed beforehand in our DFT code, with r²SCAN. It's an ordered model of an alloy whose real crystals are usually disordered.", "conduction_edge_at": "M", "valence_edge_at": "Γ"}, "cell": {"about": "One neutral dopant in a periodic cell with the undoped lattice, so the dopants form an ordered array, all of them substitutional, with no pairs, clusters or compensating defects. It doesn't show whether so much can be dissolved, or how much of it would be active in a real sample. In particular, one neutral dopant can't form a negative DX centre by taking another's electron.", "formula": "In16Al15P32Mg", "nearest_dopants_apart_ang": 11.4, "vectors_ang": [[0.0, 0.0, -11.388], [8.033, 8.033, 5.694], [8.033, -8.033, -5.694]]}, "structure": {"method": "r²SCAN in VASP 6.6.1 (our patched build), on a k-mesh of 3×3×3, through Γ, with our own optimiser. PBEsol first relaxed 6 starts with no symmetry in a cell of 64 atoms: the dopant on its site, with its neighbours moved out or in, with a bond broken in either of two ways, and shaken. r²SCAN then relaxed the lowest few there, each with the symmetry that it nearly had, and the best once more with no symmetry and a bond stretched. A form with less symmetry is taken only if it's lower by about 0.03 eV. In r²SCAN, a dopant whose valence differs from the replaced atom's began with a moment, and unless one is given lost it, or was lower without it. A hybrid's own relaxation, which wasn't run, might trap a carrier that this leaves free.", "site": "Al site, beside 4 P", "point_group": "-42m", "keeps_the_site's_symmetry": true, "dopant's_move_ang": 0.0, "bonds_ang": ["P 2.508", "P 2.508", "P 2.508", "P 2.508"], "the_replaced_atom's_bonds_ang": ["P 2.389", "P 2.389", "P 2.389", "P 2.389"], "atoms_near_the_dopant_ang": ["Mg 0.000 0.000 0.000", "P -2.113 0.000 -1.351", "P 0.000 -2.113 1.351", "P 2.113 0.000 -1.351", "P 0.000 2.113 1.351", "In -2.031 -1.997 -2.861", "In 2.031 -1.997 -2.861", "In -2.031 1.997 -2.861", "In 2.031 1.997 -2.861", "In -1.997 -2.031 2.861", "In 1.997 -2.031 2.861", "In -1.997 2.031 2.861", "In 1.997 2.031 2.861", "Al 4.041 0.000 -0.022", "Al -4.041 0.000 -0.022", "Al 0.000 4.041 0.022", "Al 0.000 -4.041 0.022"]}, "lattice_strain": {"method": "r²SCAN in VASP 6.6.1 (our patched build): the doped cell's stress, less the undoped cell's and corrected for the plane waves' cutoff and the forces left on its atoms, over the host's stiffness. This is the strain that would free the cell, to first order, averaged over the dopant's orientations. It includes the free carriers' own effect. The bands below are at the undoped lattice, and the gap's further change is the undoped host's under this strain, in r²SCAN.", "known_error": "Against measured lattices, for 17 dopants in Si, Ge, diamond, GaAs, GaSb and two oxides, the median error in the strain over the dopants' density was 0.25 Å³, or 9%, with every sign right, which passed our check. In those oxides, Nb's in SrTiO₃ was 1% too large, and Sn's in In₂O₃ 37% too small. It has no layered host.", "mean_linear_strain_percent": 0.183, "by_axis_percent": {"across c": 0.155, "along c": 0.239}, "linear_strain_over_the_dopants'_density_ang3": 2.69, "gap's_further_change_eV": 0.007}, "bands": {"method": "Each method is a self-consistent run in VASP 6.6.1 (our patched build) on the structure above, with a Gaussian smearing of 0.08 eV and no spin–orbit coupling. Our own script unfolds its orbitals by projecting them on the host's Bloch states. A doped cell's band edge is where most of the weight of the host's edge state has gone, so the dopant's own states may lie in the gap beyond it. Where the dopant splits degenerate states, an edge or valley is the mean of those that fold onto one k-point of the cell. Changes are from the same cell with no dopant, and an edge's own shift is against the mean potential at the cores of the host's atoms beyond the dopant's neighbours. A share on an atom is that of the weight within all the atoms' spheres. Carriers count as free where over half of their orbital (or 35%, if that gives a whole number of them) lies on the host's few states nearest the edge, or nearly all on its nearest dozen, and the edge itself holds some. Two filled orbitals that share one such state evenly count as one. The plane waves reach 330 eV, with the PAW files Al_GW, In_d_GW, Mg_GW and P_GW. The undoped host's Fermi surface for that many carriers comes from fine k-meshes of its primitive cell, in the same method, at 0 K, and gives the rigid bands' values. The unfolded band's shift and slope at 4 pairs of k-points then give the values with the dopant, and those with the same carriers in a uniform background in its place. Those points lie away from the array's Bragg planes, on HSE06's surface for the nearest of 0.5, 1, 2 or 3 carriers in the cell. An ordered array also slows an orbital just by mixing in the host's states that it folds nearby, as a random alloy wouldn't. So the slope is divided by that which the same mixture of up to 14 of the nearest would have in the rigid bands. The Fermi level and the edges keep the array's repulsion between those states, except among nearly level ones, whose mean is taken. The optical mass is ne²/ε₀ωp², with ωp unscreened, so a measured plasma edge lies lower by about √ε∞. It has no enhancement by phonons. None of these functionals has the carriers' dynamical screening, which narrows a real doped crystal's gap, and only the hybrid has part of their exchange. The array folds host states near the valence edge onto each other, and the dopant's self-consistent potential mixes them. The scattering potential is the root-mean-square matrix element between those that first become nearly level, about 0.19 eV from the edge and 0.55 Å⁻¹ apart, times the cell's volume. Where a second band is nearly level at the same wavevector, the mean includes the element with it too, which may be zero by symmetry. In the Born approximation the rate of scattering between them goes as its square. It isn't a mobility, and says nothing of scattering between other states. It's left out where the dopant mixes them strongly with further levels.", "known_error": "The masses missed our check against measured plasma energies: for 10 pairs of host and dopant, HSE06's median error was 32%, and the meta-GGAs' 19 to 34%. In HSE06, Mo in In₂O₃ got no mass, and counts as a miss. P in Ge was within 1%, Sn in In₂O₃ about 10% too light, C in GaAs 45% too heavy, and Nb in SrTiO₃ 65% too light. Two labs' masses for Al in ZnO themselves differ by a factor of 1.8. The rise of the absorption edge, or of the Fermi level over the valence edge, missed our check: for 10 donors in oxides and GaN, HSE06's was always above the measured one, by a median of 0.24 eV, or 82%, and the meta-GGAs' by 0.23 to 0.29 eV. It had the right order in 39 of the 41 pairs of one lab's samples that differ by over 0.05 eV. The gap's narrowing by carriers missed our check: for Si in β-Ga₂O₃ and Zn in GaAs, HSE06 gave only about 12% of that inferred from measurements, and the meta-GGAs about 5%. In our tests on F in ZnO and Al in Si, a cutoff of 620 eV with finer grids moved the meta-GGAs' change of gap, Fermi level and mass by at most 1%. For Al in 54 atoms of Si, a finer k-mesh moved HSE06's by 3%, 1% and under 1%. The array's shape matters. For 147 dopants in two shapes of cell, scaled to one concentration, r²SCAN's change of gap differed by a median of 0.012 eV (28% of it), and for one in ten by over 0.04 eV, or more than its own size. Between two shapes of cell, for 120 donors and acceptors in r²SCAN, the dopant's effect on the Fermi level differed by a median of 0.006 eV (2% of its depth), and for one in ten by over 0.04 eV (9%). Its effect on the mass differed by under 4% of the mass for nine in ten.", "HSE06, a screened hybrid": {"k_mesh": "2×2×2, shifted off Γ", "spin": "It was run without spin.", "outcome": "Each dopant gives 1 free hole to the host's valence band, or 6.8×10²⁰ cm⁻³.", "undoped_gap_eV": 2.267, "gap_change_eV": -0.027, "conduction_edge": {"shift_eV": 0.052, "weight_kept_percent": 99, "on_the_dopant_percent": 0.3}, "valence_edge": {"shift_eV": 0.079, "weight_kept_percent": 98, "on_the_dopant_percent": 0.3}, "next_valleys": [{"band": "conduction", "at": "0.21 of the way from Γ to Z", "from_the_edge_when_undoped_eV": 0.135, "change_eV": 0.001}, {"band": "conduction", "at": "R", "from_the_edge_when_undoped_eV": 0.323, "change_eV": -0.017}], "free_holes": {"with_the_dopant": {"fermi_level_below_the_valence_edge_eV": 0.218, "fermi_level_below_the_conduction_edge_eV": 2.458, "optical_mass_in_electron_masses": 0.628, "unscreened_plasma_energy_eV": 1.22}, "undoped_in_a_uniform_background": {"gap_change_eV": -0.005, "fermi_level_below_the_valence_edge_eV": 0.233, "optical_mass_in_electron_masses": 0.616, "unscreened_plasma_energy_eV": 1.23}, "undoped_with_rigid_bands": {"fermi_level_below_the_valence_edge_eV": 0.219, "optical_mass_in_electron_masses": 0.631, "optical_mass_by_axis": {"across c": 0.6, "along c": 0.705}, "unscreened_plasma_energy_eV": 1.22, "states_at_the_fermi_level_per_eV_cm3": 6.5e+21}}, "band_at_the_fermi_surface": {"slope_over_the_undoped_band's": 1.0, "at_each_pair_of_k_points": [1.01, 1.01, 1.0, 1.0], "with_only_the_seven_nearest_put_down_to_the_array": 0.99, "with_the_array's_own_slowing": 0.98, "weight_kept_percent": 94, "on_the_dopant_percent": 0.4, "on_the_replaced_atom_when_undoped_percent": 0.4}, "scattering_potential_for_holes_eV_ang3": 39.0}, "r²SCAN, a meta-GGA": {"k_mesh": "5×5×5, through Γ", "spin": "It was run without spin.", "outcome": "Each dopant gives 1 free hole to the host's valence band, or 6.8×10²⁰ cm⁻³.", "undoped_gap_eV": 1.919, "gap_change_eV": 0.007, "conduction_edge": {"shift_eV": 0.051, "weight_kept_percent": 98, "on_the_dopant_percent": 0.3}, "valence_edge": {"shift_eV": 0.044, "weight_kept_percent": 98, "on_the_dopant_percent": 0.3}, "next_valleys": [{"band": "conduction", "at": "0.21 of the way from Γ to Z", "from_the_edge_when_undoped_eV": 0.133, "change_eV": 0.001}, {"band": "conduction", "at": "R", "from_the_edge_when_undoped_eV": 0.264, "change_eV": -0.017}], "free_holes": {"with_the_dopant": {"fermi_level_below_the_valence_edge_eV": 0.197, "fermi_level_below_the_conduction_edge_eV": 2.123, "optical_mass_in_electron_masses": 0.676, "unscreened_plasma_energy_eV": 1.18}, "undoped_in_a_uniform_background": {"gap_change_eV": 0.028, "fermi_level_below_the_valence_edge_eV": 0.211, "optical_mass_in_electron_masses": 0.661, "unscreened_plasma_energy_eV": 1.19}, "undoped_with_rigid_bands": {"fermi_level_below_the_valence_edge_eV": 0.213, "optical_mass_in_electron_masses": 0.656, "optical_mass_by_axis": {"across c": 0.619, "along c": 0.743}, "unscreened_plasma_energy_eV": 1.2, "states_at_the_fermi_level_per_eV_cm3": 6.8e+21}, "rigid_bands'_change_with_spin_orbit_coupling": {"fermi_level's_depth_eV": 0.025, "optical_mass_percent": 3}}, "band_at_the_fermi_surface": {"slope_over_the_undoped_band's": 0.97, "at_each_pair_of_k_points": [0.96, 0.97, 0.96, 0.98], "with_only_the_seven_nearest_put_down_to_the_array": 0.96, "with_the_array's_own_slowing": 0.94, "weight_kept_percent": 93, "on_the_dopant_percent": 0.4, "on_the_replaced_atom_when_undoped_percent": 0.3}, "scattering_potential_for_holes_eV_ang3": 37.0}, "TASK, a meta-GGA made for band gaps": {"k_mesh": "5×5×5, through Γ", "spin": "It was run without spin.", "outcome": "Each dopant gives 1 free hole to the host's valence band, or 6.8×10²⁰ cm⁻³.", "undoped_gap_eV": 2.309, "gap_change_eV": 0.004, "conduction_edge": {"shift_eV": 0.05, "weight_kept_percent": 99, "on_the_dopant_percent": 0.1}, "valence_edge": {"shift_eV": 0.046, "weight_kept_percent": 98, "on_the_dopant_percent": 0.2}, "next_valleys": [{"band": "conduction", "at": "0.21 of the way from Γ to Z", "from_the_edge_when_undoped_eV": 0.373, "change_eV": 0.002}, {"band": "conduction", "at": "R", "from_the_edge_when_undoped_eV": 0.367, "change_eV": -0.015}], "free_holes": {"with_the_dopant": {"fermi_level_below_the_valence_edge_eV": 0.202, "fermi_level_below_the_conduction_edge_eV": 2.515, "optical_mass_in_electron_masses": 0.662, "unscreened_plasma_energy_eV": 1.19}, "undoped_in_a_uniform_background": {"gap_change_eV": 0.018, "fermi_level_below_the_valence_edge_eV": 0.218, "optical_mass_in_electron_masses": 0.645, "unscreened_plasma_energy_eV": 1.21}, "undoped_with_rigid_bands": {"fermi_level_below_the_valence_edge_eV": 0.22, "optical_mass_in_electron_masses": 0.64, "optical_mass_by_axis": {"across c": 0.608, "along c": 0.718}, "unscreened_plasma_energy_eV": 1.21, "states_at_the_fermi_level_per_eV_cm3": 6.5e+21}}, "band_at_the_fermi_surface": {"slope_over_the_undoped_band's": 0.97, "at_each_pair_of_k_points": [0.96, 0.97, 0.96, 0.98], "with_only_the_seven_nearest_put_down_to_the_array": 0.96, "with_the_array's_own_slowing": 0.94, "weight_kept_percent": 93, "on_the_dopant_percent": 0.4, "on_the_replaced_atom_when_undoped_percent": 0.3}, "scattering_potential_for_holes_eV_ang3": 39.0, "notes": ["This method puts another state lowest at the conduction edge's k-point than the others do, so its edge and its change of gap are that state's."]}, "LAK, a meta-GGA made for gaps and bonding": {"k_mesh": "5×5×5, through Γ", "spin": "It was run without spin.", "outcome": "Each dopant gives 1 free hole to the host's valence band, or 6.8×10²⁰ cm⁻³.", "undoped_gap_eV": 2.322, "gap_change_eV": 0.004, "conduction_edge": {"shift_eV": 0.051, "weight_kept_percent": 98, "on_the_dopant_percent": 0.3}, "valence_edge": {"shift_eV": 0.047, "weight_kept_percent": 98, "on_the_dopant_percent": 0.3}, "next_valleys": [{"band": "conduction", "at": "0.21 of the way from Γ to Z", "from_the_edge_when_undoped_eV": 0.137, "change_eV": 0.003}, {"band": "conduction", "at": "R", "from_the_edge_when_undoped_eV": 0.323, "change_eV": -0.018}], "free_holes": {"with_the_dopant": {"fermi_level_below_the_valence_edge_eV": 0.184, "fermi_level_below_the_conduction_edge_eV": 2.51, "optical_mass_in_electron_masses": 0.718, "unscreened_plasma_energy_eV": 1.14}, "undoped_in_a_uniform_background": {"gap_change_eV": 0.024, "fermi_level_below_the_valence_edge_eV": 0.199, "optical_mass_in_electron_masses": 0.699, "unscreened_plasma_energy_eV": 1.16}, "undoped_with_rigid_bands": {"fermi_level_below_the_valence_edge_eV": 0.201, "optical_mass_in_electron_masses": 0.695, "optical_mass_by_axis": {"across c": 0.662, "along c": 0.77}, "unscreened_plasma_energy_eV": 1.16, "states_at_the_fermi_level_per_eV_cm3": 7e+21}}, "band_at_the_fermi_surface": {"slope_over_the_undoped_band's": 0.97, "at_each_pair_of_k_points": [0.95, 0.96, 0.96, 0.98], "with_only_the_seven_nearest_put_down_to_the_array": 0.95, "with_the_array's_own_slowing": 0.93, "weight_kept_percent": 92, "on_the_dopant_percent": 0.5, "on_the_replaced_atom_when_undoped_percent": 0.4}, "scattering_potential_for_holes_eV_ang3": 37.0}, "agreement": "The methods agree on the number of free carriers. At the undoped lattice the gap narrows in HSE06, and changes by no more than 0.01 eV in r²SCAN, TASK and LAK. Against the rigid bands', the optical mass changes by no more than 8% in HSE06, r²SCAN, TASK and LAK."}, "run_times": ["PBEsol relaxation of a doped cell in VASP, 6 runs (64 atoms): 224 to 540 s each on 8 vCPUs (AMD EPYC, Intel Xeon).", "r²SCAN relaxation of a doped cell in VASP, 2 runs (64 atoms): 710 to 1,611 s each on 32 vCPUs (AMD EPYC, Intel Xeon).", "r²SCAN bands of the doped cell in VASP (64 atoms): 1,315 s on 32 vCPUs (AMD EPYC).", "r²SCAN stress of the doped cell in VASP (64 atoms): 1,462 s on 32 vCPUs (AMD EPYC).", "r²SCAN stress of the undoped cell in VASP (64 atoms): 1,398 s on 32 vCPUs (AMD EPYC).", "r²SCAN bands of the undoped cell in VASP (64 atoms): 1,363 s on 32 vCPUs (AMD EPYC).", "r²SCAN bands of the undoped cell with carriers in a uniform background in VASP (64 atoms): 1,674 s on 32 vCPUs (Intel Xeon).", "TASK bands of the doped cell in VASP (64 atoms): 2,201 s on 32 vCPUs (Intel Xeon).", "TASK bands of the undoped cell in VASP (64 atoms): 1,674 s on 32 vCPUs (AMD EPYC).", "TASK bands of the undoped cell with carriers in a uniform background in VASP (64 atoms): 1,071 s on 32 vCPUs (AMD EPYC).", "LAK bands of the doped cell in VASP (64 atoms): 1,461 s on 32 vCPUs (AMD EPYC).", "LAK bands of the undoped cell in VASP (64 atoms): 798 s on 32 vCPUs (AMD EPYC).", "LAK bands of the undoped cell with carriers in a uniform background in VASP (64 atoms): 1,392 s on 32 vCPUs (Intel Xeon).", "HSE06 bands of the doped cell in VASP (64 atoms): 7,603 s on 32 vCPUs (AMD EPYC).", "HSE06 bands of the undoped cell in VASP (64 atoms): 6,565 s on 32 vCPUs (Intel Xeon).", "HSE06 bands of the undoped cell with carriers in a uniform background in VASP (64 atoms): 6,407 s on 32 vCPUs (Intel Xeon)."]}